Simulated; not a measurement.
{"step": "dmap* + CH3CH2OH* → Hdmap* + CH3CH2O*", "abbreviations": {"Hdmap": "1-dimethylamino-2-propanol, C5H13NO", "dmap": "1-dimethylamino-2-propoxide, C5H12NO"}, "face": "Ni(111)", "about": "Part of a network of reactions for the thermal atomic layer deposition of Ni on itself. The slab was cut from the crystal at rev-vdW-DF2's lattice (a = 3.497 Å), and is 6.1 Å thick, with its lowest 50% of atoms held. It's a magnet in rev-vdW-DF2, with up to 0.7 μB on an atom, and the learned potentials that proposed its structures take no spin. In rev-vdW-DF2's tests of this slab with Cl, CO and an adatom, a finer k-mesh than the energies' moved an energy of adsorption by up to 0.01 eV (0.8%), a wider cell (where the site was the same) by 0.007 eV (0.4%), and more held layers by 0.01 eV (0.6%), where the percentages are of those energies' mean size. r²SCAN+rVV10 makes the clean slab a stronger magnet than rev-vdW-DF2 does (0.81 μB an atom against 0.65), and can stand apart on it: counted from CH₄ and H₂, it puts a C atom 0.48 eV higher, against at most 0.13 on the pure metals without spin.", "method": "Plane-wave PAW DFT in our DFT code. rev-vdW-DF2 made the structures and vibrations, from starts that learned potentials proposed, and r²SCAN+rVV10, optB88-vdW and RPBE are single points on those structures. optB88-vdW is close kin to rev-vdW-DF2, so their agreement shows little, and RPBE has no dispersion, so it binds large fragments too weakly. A star marks what is adsorbed. Each fragment is alone in its cell on a clean face, where a film that grows is crowded and rough. Energies are electronic, with no zero-point energy unless they say so. The slab is Ni100, with its lowest 50 atoms held, in a cell of 1.32 nm² by 25 Å, with a dipole correction. Its k-mesh is 2×2 shifted for structures and 2×2 shifted for energies, which are extrapolated from a Gaussian smearing of 0.2 eV. Each energy had a search for lower electronic states. rev-vdW-DF2's also tested for a magnet, and the other methods have spin only where it found one. Wavenumbers are with the slab held still, so by the reduced mass the stretch of a bond to one of its atoms is too low, by up to about half where that atom is much the lighter. Reactants and products are each at their lowest found, and apart, from runs that aren't among those timed here. Atoms count as bonded within 1.22 times the sum of their covalent radii plus 0.1 Å, and hollows of different stacking aren't told apart.", "search": "The learned potential PET-MAD began 18 scans and 40 guesses with the bonds half made, and refined the lowest, which it also tried at 24 other places. Another learned potential climbed from 32 copies of the lowest tops. DFT tried 4 of the lowest paths, and a lower one may exist. Moves between sites and conformers are taken to be faster than the step. One calculator jumped between all these structures, which is the likely cause of any warning on its trajectory's energy.", "known_errors": ["Against 15 barriers of small molecules on Ru, Rh, Ir and NiAl, derived from measurements (three are those of functionals that match molecular beams, one of them RPBE), the mean absolute error was 0.41 eV (46% of the mean size) in rev-vdW-DF2, 0.50 (55%) in r²SCAN+rVV10, 0.35 (39%) in optB88-vdW and 0.16 (18%) in RPBE. On average rev-vdW-DF2 put the 7 from the gas 0.56 eV (77%) too low, the 5 splittings on the surface 0.29 eV (31%) too low and the 3 recombinations 0.28 eV (22%) too high. In rev-vdW-DF2, 29 differences between them of over 0.2 eV (0.87 on average) were 58% off, and 86% had the right sign. So rev-vdW-DF2 missed our pass mark (0.2 eV and 25%, with differences under 50% off and 85% right in sign). RPBE met it. Trends between faces are barely tested. No measured case had a halogen, a precursor or a large ligand, or was on Mo or a silicide.", "A random 162 steps were searched again on PET-MAD alone, about three times as hard and from another seed. In rev-vdW-DF2 its top was over 0.1 eV lower (about 14% of a typical barrier) in 24, and that much higher in 11. Only 10 of the lower ones were converged saddles that lead to the products, and those were at most 0.5 eV lower.", "As a test of the program alone, VASP made r²SCAN+rVV10 single points on the same structures for 1099 steps of smaller fragments without spin. Its barriers differed from our DFT code's by a mean 0.004 eV (0.6% of their mean size), and by at most 0.03."], "outcome": "The top is a saddle that was converged on DFT's forces, with a negative curvature along its mode. DFT relaxations from its two sides gave the structures before and after it. Those could stop at 0.05 eV/Å, so either may be a shelf and no true minimum.", "top_above_the_reactants_eV": {"rev-vdW-DF2": 0.4, "r²SCAN+rVV10": 0.42, "optB88-vdW": 0.39, "RPBE": 0.51, "range": "0.12 eV, 28% of their mean size (0.03 eV without RPBE)"}, "reaction_energy_eV": {"rev-vdW-DF2": 0.21, "r²SCAN+rVV10": 0.37, "optB88-vdW": 0.21, "RPBE": 0.08, "range": "0.29 eV, 133% of their mean size (0.16 eV without RPBE)", "signs": "agree"}, "rates": {"about": "By transition-state theory, at kT/h over the highest in free energy of the top and the two sides, with no tunnelling, diffusion or count of equivalent paths. Where two fragments meet, a constant is per site, and is to be multiplied by both coverages. The adsorbate's atoms vibrate harmonically on a rigid slab, with imaginary modes and those under 50 cm⁻¹ raised to that, which understates the entropy of what is loosely bound.", "°C": [200, 300, 400], "forward": {"rev-vdW-DF2_zero_point_change_to_the_top_eV": -0.05, "rev-vdW-DF2_prefactor_over_the_top_at_300_°C_per_s": "4.9e+11", "log10_rate_constant_per_s": {"rev-vdW-DF2": [7.9, 8.6, 9.0], "r²SCAN+rVV10": [7.7, 8.4, 8.9], "optB88-vdW": [8.1, 8.7, 9.1], "RPBE": [6.8, 7.6, 8.2], "range": [1.3, 1.1, 0.9], "range_without_RPBE": [0.4, 0.3, 0.2]}}, "backward": {"rev-vdW-DF2_zero_point_change_to_the_top_eV": -0.02, "rev-vdW-DF2_prefactor_over_the_top_at_300_°C_per_s": "3.2e+11", "log10_rate_constant_per_s": {"rev-vdW-DF2": [9.7, 10.0, 10.2], "r²SCAN+rVV10": [11.2, 11.2, 11.2], "optB88-vdW": [9.9, 10.1, 10.3], "RPBE": [7.2, 7.9, 8.4], "range": [4.0, 3.3, 2.8], "range_without_RPBE": [1.5, 1.2, 1.0]}}}, "in_rev-vdW-DF2": {"apart": {"dmap*": "O to 3 Ni; N to 1 Ni", "CH3CH2OH*": "O to 1 Ni", "CH3CH2O*": "O to 3 Ni", "Hdmap*": "N to 1 Ni"}, "along_the_path": {"before": {"eV_against_the_top_on_the_structures_mesh": -0.07, "parting_O27–H28_Å": 1.06, "forming_O7–H28_Å": 1.41, "bonded": "O to 1 Ni (×2); N to 1 Ni"}, "top": {"eV_against_the_top_on_the_structures_mesh": 0.0, "parting_O27–H28_Å": 1.45, "forming_O7–H28_Å": 1.05, "bonded": "O to 1 Ni (×2); N to 1 Ni"}, "after": {"eV_against_the_top_on_the_structures_mesh": -0.04, "parting_O27–H28_Å": 1.66, "forming_O7–H28_Å": 1.01, "bonded": "O to 1 Ni; N to 1 Ni; O to 2 Ni"}}, "at_the_top": {"bonds_to_the_slab_Å": {"O7–Ni(s)": [1.98], "N11–Ni(s)": [2.16], "O27–Ni(s)": [1.95]}, "own_bonds_Å": {"C1–C5": 1.52, "C5–O7": 1.43, "C5–C8": 1.52, "C8–N11": 1.49, "N11–C12": 1.48, "N11–C16": 1.48, "C20–C24": 1.52, "C24–O27": 1.43}, "bader_charge_e": -0.48, "bader_charges_e": {"C1": 0.02, "C5": 0.5, "O7": -1.12, "C8": 0.28, "N11": -0.91, "C12": 0.28, "C16": 0.28, "C20": 0.01, "C24": 0.49, "O27": -1.07}, "work_function_eV": {"clean": 5.34, "with_it": 3.93}, "d_band_centre_of_the_bonded_atoms_when_clean_eV": -1.46, "moment_of_the_cell_μB": {"clean": 64.57, "with_it": 64.38}, "largest_move_of_a_slab_atom_Å": 0.26, "wavenumbers_cm-1": "13 65 69 76 83 98 106 126 150 187 202 214 219 228 258 307 323 340 346 360 375 430 437 469 500 545 767 805 846 853 889 922 975 988 999 1008 1048 1065 1068 1075 1118 1121 1147 1163 1211 1246 1262 1289 1314 1334 1348 1352 1362 1378 1399 1404 1415 1416 1421 1423 1429 1433 1437 1438 1443 1460 2171 2793 2856 2866 2880 2889 2892 2905 2911 2924 2941 2975 2980 2982 2994 2999 3027 3031", "structure_Å": "C1 0.00 0.00 3.58; H2 0.67 -0.31 2.76; H3 0.28 -0.56 4.49; H4 0.16 1.07 3.76; C5 -1.45 -0.26 3.19; H6 -2.12 0.11 3.99; O7 -1.77 0.49 2.02; C8 -1.67 -1.76 3.01; H9 -1.57 -2.22 4.01; H10 -0.87 -2.19 2.37; N11 -2.97 -2.19 2.42; C12 -4.11 -1.43 3.00; H13 -5.05 -1.87 2.63; H14 -4.09 -1.51 4.11; H15 -4.09 -0.38 2.70; C16 -3.15 -3.61 2.79; H17 -3.22 -3.70 3.89; H18 -4.08 -4.00 2.34; H19 -2.30 -4.20 2.43; C20 -2.48 3.58 3.41; H21 -2.64 4.42 4.10; H22 -1.78 3.90 2.62; H23 -2.01 2.75 3.97; C24 -3.80 3.15 2.79; H25 -4.51 2.81 3.57; H26 -4.28 4.02 2.29; O27 -3.65 2.09 1.84; H28 -2.58 1.15 2.13; Ni(s) -1.66 0.11 0.08; Ni(s) -2.94 -2.05 0.26; Ni(s) -2.95 2.34 0.05"}}, "notes": ["Whatever has over nine atoms other than H is in a wider cell than the rest. Each energy is taken against its own cell's clean slab."], "doubts": ["Some of these results are doubtful; see the notes after them."], "notes_on_the_results": {"doubts": ["On a rigid slab the saddle has no imaginary mode, so its lowest one is left out of the rates."]}, "run_times": ["a search for a fragment's poses with the learned potential PET-MAD (119 atoms): 1,342 s on 16 vCPUs (AMD EPYC).", "a search for a step's saddles with the learned potential PET-MAD (128 atoms): 2,277 s on 16 vCPUs (AMD EPYC).", "rev-vdW-DF2 search for a saddle and its ends in our DFT code, with the learned potential PET-MAD choosing the steps, 2 runs (128 atoms): 7,672 to 8,994 s each on 16 vCPUs (Intel Xeon).", "rev-vdW-DF2 relaxation of a slab in our DFT code (100 atoms): 535 s on 16 vCPUs (Intel Xeon).", "rev-vdW-DF2 single point on a slab in our DFT code, with a search for lower electronic states, 3 runs (100 to 128 atoms): 339 to 792 s each on 16 vCPUs (AMD EPYC, Intel Xeon).", "r²SCAN+rVV10 single point on a slab in our DFT code, with a search for lower electronic states, 2 runs (100 to 128 atoms): 732 to 996 s each on 16 vCPUs (Intel Xeon).", "optB88-vdW single point on a slab in our DFT code, with a search for lower electronic states, 2 runs (100 to 128 atoms): 526 to 836 s each on 16 vCPUs (Intel Xeon).", "RPBE single point on a slab in our DFT code, with a search for lower electronic states, 2 runs (100 to 128 atoms): 389 to 668 s each on 16 vCPUs (Intel Xeon).", "searches for saddles and their ends with a learned potential, and not DFT (128 atoms): 20 s on one shared H100.", "rev-vdW-DF2 force constants of an adsorbate by finite differences in our DFT code, 5 runs (128 atoms): 1,498 to 4,271 s each on 16 vCPUs (AMD EPYC, Intel Xeon)."]}